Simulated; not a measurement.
{"material": "amorphous SiO₂/largely crystalline HfO₂ with an oxide layer of 50% La and 50% Sc", "family": "dipole layers between amorphous silica and largely crystalline hafnia", "design": {"dopant": "La", "codopant": "Sc", "share": 50}, "added_cations_1e14_per_cm2": {"La": 3.63, "Sc": 3.63}, "method": "Learned potentials made this structure. NEP89 quenched the two films, and PET-MAD relaxed them, and then, with every mass set to 25 u, melted the middle of the stack at 5000 K, held it at 3200 K for 4.5 ps, cooled it to 1400 K in 9 ps and then to 100 K, and relaxed it. r²SCAN at 500 eV (PAW, Γ point, dipole correction) then relaxed it for up to 12 steps, towards 0.12 eV/Å. Atoms tagged 0 stayed where the potentials put them, and those tagged 2 moved as one body. The undoped stacks' and crystalline oxides' values were calculated beforehand in the DFT code, with the same PAW files. A threshold shift is the vacuum step of a blank, which is the same stack with a layer of HfO₂, less this stack's.", "check_against_measurements": "This method missed its check: for six elements, differences between mean shifts were 0.32 V off, where 0.25 was allowed and predicting no change gives 0.44. That supports a large change's direction, and not its size. The other quantities are unchecked. Measured with Sc alone, in other stacks: −0.05 V for a whole film of its oxide, with fixed charge taken out (Adachi et al., ECS Transactions 11(4), 157, 2007).", "limits": "There is no silicon channel, gate metal or fixed charge, and the layer was put at the interface by hand. The potentials have no explicit long-range electrostatics. PET-MAD's energies favour large dipoles more than r²SCAN's do, so it probably exaggerates differences between layers. The slab's free faces can set its gap. The melt's height is fixed by an assumed volume for each oxide, which the added thickness mostly repeats.", "note": "This is one small glass. Its step scatters from glass to glass by 0.6 to 1.2 V, depending on the layer, so only the mean of many is a prediction. A state's shares are as the DFT code divides it among the atoms, and another division would give other shares.", "zero_of_the_shifts": "The blank only adds HfO₂ to HfO₂, which should shift nothing, yet its vacuum step lies 0.26 ± 0.05 V from that of the stack with no layer, for an unknown cause. So the zero of these shifts is unsure by about that much, and those from the blank were mostly more negative than the measured ones.", "threshold_shift_of_all_cells_V": {"mean": -0.437, "standard_error": 0.065, "cells": 128, "mean_from_the_stack_with_no_layer": -0.172}, "r2SCAN": {"vacuum_step_hafnia_less_silica_eV": -1.386, "slab_gap_eV": 4.322, "highest_filled_state_shares": {"O": 0.94, "Si": 0.0, "Hf": 0.04, "Sc": 0.0, "La": 0.02}, "lowest_empty_state_shares": {"O": 0.45, "Si": 0.02, "Hf": 0.16, "Sc": 0.06, "La": 0.3}, "threshold_shift_V": 0.241, "largest_force_left_eV_per_angstrom": 0.106, "dopants": {"La": {"effective_coordination_number": 5.22, "oxygen_bond_angstrom": 2.401, "share_of_its_oxygens_on_Si": 0.4, "share_of_its_oxygens_on_Hf": 0.75}, "Sc": {"effective_coordination_number": 4.83, "oxygen_bond_angstrom": 2.05, "share_of_its_oxygens_on_Si": 0.25, "share_of_its_oxygens_on_Hf": 0.8}}, "Si_O_Si_bridges": 41, "oxygens_on_one_Si": 14, "O_O_bonds": 0}, "structure_from_the_learned_potentials": {"cell_angstrom": [10.5, 10.5, 29.0], "elements": "O O O O O O O O O Si O O Si Si O Si Si Si O O O O O O O Si O O O O O Si O O O O O O O O O O Si Si Si O Si O O O Si O O O Si Si O O Si Si Si O Si O Si Si O O Si O Si Si O Hf O O Hf Hf Hf O O Hf Hf O O O O Hf O O O O Hf Hf Hf Hf Hf O O O O Hf Hf O O O Hf O Hf O O O Hf Hf O O Hf O O Hf O Hf O O O Hf Hf O O O O O O Hf O O O O O O O O O O O O O O Sc La O O O O La O O La Sc La Sc Sc O O", "tags": "01101110110101000101001000100111001000011100110111111101000100000100111121112212122111121122111111222112222212221121222222121221111122122212111111111111111111111111", "positions_angstrom": [[2.528, 2.356, 7.776], [2.484, 8.234, 10.911], [9.89, 10.183, 10.972], [9.384, 2.866, 5.503], [1.878, 2.404, 15.47], [9.368, 8.14, 15.045], [0.628, 9.42, 13.463], [5.701, 1.542, 8.161], [5.421, 1.668, 10.662], [1.557, 7.277, 9.936], [9.777, 0.232, 5.773], [1.664, 5.796, 10.464], [1.121, 2.605, 8.55], [0.354, 8.716, 14.927], [4.651, 5.591, 5.233], [5.046, 5.304, 8.388], [5.757, 1.38, 6.548], [10.448, 9.536, 9.578], [10.267, 6.33, 7.589], [1.011, 3.79, 12.619], [6.161, 8.542, 7.891], [0.676, 4.146, 8.393], [4.239, 1.28, 15.637], [8.3, 8.687, 6.221], [2.06, 7.514, 8.374], [2.782, 2.344, 6.157], [3.307, 0.263, 11.367], [6.246, 7.569, 5.448], [6.214, 5.723, 7.356], [0.062, 7.949, 9.924], [1.513, 10.115, 9.423], [1.492, 6.021, 16.122], [2.756, 3.814, 5.47], [6.211, 10.37, 6.074], [7.473, 3.008, 9.749], [10.495, 1.789, 7.709], [9.468, 9.701, 8.227], [2.093, 6.323, 6.064], [4.251, 1.66, 5.935], [4.196, 9.322, 9.328], [1.036, 2.368, 10.185], [6.252, 8.144, 10.672], [6.706, 8.83, 6.394], [8.045, 3.649, 6.09], [2.901, 9.67, 10.243], [9.279, 3.207, 11.492], [3.29, 5.213, 6.052], [5.405, 9.468, 14.457], [0.254, 1.41, 12.664], [4.783, 6.63, 9.296], [4.309, 1.489, 11.819], [5.207, 4.008, 9.359], [5.144, 1.151, 13.168], [8.664, 10.188, 13.314], [1.117, 7.121, 7.103], [8.196, 4.14, 10.699], [1.428, 1.684, 5.509], [7.371, 4.934, 5.261], [9.78, 4.975, 8.355], [0.303, 2.702, 11.608], [6.162, 5.963, 5.75], [6.855, 2.518, 6.113], [9.676, 9.382, 6.657], [8.59, 4.231, 7.53], [10.389, 1.69, 6.077], [5.403, 8.204, 9.309], [3.717, 4.89, 7.582], [0.492, 8.458, 6.411], [5.333, 0.604, 14.67], [9.106, 5.167, 9.801], [5.96, 2.536, 9.438], [10.07, 10.391, 12.582], [3.556, 9.083, 23.767], [0.48, 3.273, 14.534], [3.27, 9.292, 16.375], [7.147, 8.379, 16.477], [1.807, 2.682, 23.336], [1.808, 7.931, 23.334], [0.011, 4.276, 18.555], [7.059, 6.642, 23.703], [1.365, 7.458, 15.298], [3.556, 5.267, 22.236], [5.307, 7.93, 23.335], [1.245, 6.005, 17.751], [7.107, 2.772, 19.967], [6.031, 2.419, 17.758], [7.023, 5.467, 20.095], [0.061, 0.017, 22.236], [1.535, 8.532, 18.686], [2.964, 5.472, 15.79], [0.055, 3.833, 23.76], [5.306, 9.397, 21.947], [1.974, 1.844, 19.619], [5.447, 1.433, 19.555], [5.145, 6.638, 19.507], [0.076, 9.832, 18.162], [7.039, 4.135, 18.415], [3.608, 8.002, 20.037], [0.058, 6.643, 23.703], [3.558, 1.393, 23.709], [1.808, 4.146, 21.945], [3.554, 9.341, 18.456], [7.511, 9.192, 14.641], [8.81, 9.401, 21.943], [1.809, 1.42, 21.755], [8.81, 6.672, 21.748], [8.807, 2.68, 23.329], [0.058, 9.084, 23.76], [8.805, 1.64, 19.66], [7.054, 3.831, 23.756], [5.304, 1.418, 21.749], [7.058, 1.391, 23.7], [8.562, 6.869, 19.676], [1.966, 6.806, 19.676], [5.307, 6.669, 21.751], [8.929, 3.041, 18.054], [5.306, 2.681, 23.33], [8.807, 4.15, 21.941], [8.813, 1.421, 21.747], [0.057, 5.266, 22.234], [1.81, 6.668, 21.751], [7.058, 0.015, 22.234], [0.056, 0.303, 19.958], [3.557, 3.834, 23.762], [4.611, 6.392, 13.007], [7.056, 5.266, 22.234], [3.557, 0.016, 22.24], [1.666, 3.319, 18.098], [0.527, 9.883, 16.067], [7.225, 5.024, 11.623], [3.432, 5.478, 20.038], [3.502, 0.276, 20.101], [1.81, 9.395, 21.943], [8.809, 7.933, 23.331], [5.352, 10.323, 18.289], [3.557, 6.641, 23.706], [0.058, 1.392, 23.706], [5.305, 4.148, 21.94], [7.08, 7.338, 13.948], [7.058, 9.082, 23.76], [7.224, 0.219, 20.072], [9.253, 8.417, 18.621], [8.717, 5.604, 18.094], [0.068, 5.751, 20.059], [4.56, 7.622, 17.812], [9.33, 2.502, 15.056], [0.249, 5.063, 15.56], [0.068, 2.886, 20.008], [2.356, 0.507, 15.992], [3.857, 3.486, 17.058], [6.836, 7.899, 19.501], [7.28, 4.143, 16.26], [5.351, 5.146, 18.068], [1.959, 0.571, 17.988], [3.213, 5.015, 11.859], [3.521, 2.848, 12.026], [3.805, 2.648, 19.307], [4.493, 7.542, 15.457], [7.214, 9.444, 18.261], [8.263, 6.104, 15.733], [7.902, 2.172, 16.32], [6.334, 6.765, 12.134], [8.75, 0.463, 17.853], [6.872, 0.752, 15.257]]}, "structure_after_r2SCAN": {"cell_angstrom": [10.5, 10.5, 29.0], "elements": "O O O O O O O O O Si O O Si Si O Si Si Si O O O O O O O Si O O O O O Si O O O O O O O O O O Si Si Si O Si O O O Si O O O Si Si O O Si Si Si O Si O Si Si O O Si O Si Si O Hf O O Hf Hf Hf O O Hf Hf O O O O Hf O O O O Hf Hf Hf Hf Hf O O O O Hf Hf O O O Hf O Hf O O O Hf Hf O O Hf O O Hf O Hf O O O Hf Hf O O O O O O Hf O O O O O O O O O O O O O O Sc La O O O O La O O La Sc La Sc Sc O O", "tags": "01101110110101000101001000100111001000011100110111111101000100000100111121112212122111121122111111222112222212221121222222121221111122122212111111111111111111111111", "positions_angstrom": [[2.528, 2.356, 7.776], [2.489, 8.215, 10.889], [9.897, 10.304, 10.856], [9.384, 2.866, 5.503], [2.042, 2.225, 15.124], [9.411, 7.895, 14.523], [0.718, 9.356, 13.182], [5.701, 1.542, 8.161], [5.374, 1.691, 10.629], [1.532, 7.285, 9.926], [9.777, 0.232, 5.773], [1.574, 5.798, 10.424], [1.121, 2.605, 8.55], [0.376, 8.518, 14.562], [4.651, 5.591, 5.233], [5.046, 5.304, 8.388], [5.757, 1.38, 6.548], [10.467, 9.559, 9.537], [10.267, 6.33, 7.589], [0.943, 3.825, 12.475], [6.161, 8.542, 7.891], [0.676, 4.146, 8.393], [4.278, 1.025, 15.498], [8.3, 8.687, 6.221], [2.06, 7.514, 8.374], [2.782, 2.344, 6.157], [3.302, 0.22, 11.356], [6.246, 7.569, 5.448], [6.214, 5.723, 7.356], [0.054, 7.986, 9.938], [1.54, 10.099, 9.374], [1.52, 5.834, 15.736], [2.756, 3.814, 5.47], [6.211, 10.37, 6.074], [7.476, 2.96, 9.66], [10.495, 1.789, 7.709], [9.468, 9.701, 8.227], [2.093, 6.323, 6.064], [4.251, 1.66, 5.935], [4.194, 9.31, 9.299], [1.091, 2.325, 10.152], [6.302, 8.199, 10.625], [6.706, 8.83, 6.394], [8.045, 3.649, 6.09], [2.905, 9.645, 10.218], [9.253, 3.072, 11.397], [3.29, 5.213, 6.052], [5.433, 9.312, 14.147], [0.338, 1.407, 12.6], [4.826, 6.623, 9.324], [4.284, 1.463, 11.786], [5.21, 4.011, 9.35], [5.188, 1.124, 13.077], [8.74, 10.181, 13.198], [1.117, 7.121, 7.103], [8.195, 4.054, 10.638], [1.428, 1.684, 5.509], [7.371, 4.934, 5.261], [9.78, 4.975, 8.355], [0.299, 2.676, 11.515], [6.162, 5.963, 5.75], [6.855, 2.518, 6.113], [9.676, 9.382, 6.657], [8.59, 4.231, 7.53], [10.389, 1.69, 6.077], [5.414, 8.221, 9.297], [3.717, 4.89, 7.582], [0.492, 8.458, 6.411], [5.371, 0.412, 14.499], [9.104, 5.134, 9.804], [5.946, 2.533, 9.418], [10.125, 10.397, 12.459], [3.612, 8.937, 23.352], [0.549, 3.053, 14.334], [3.248, 9.09, 15.985], [7.335, 8.236, 16.166], [1.863, 2.536, 22.921], [1.863, 7.785, 22.919], [0.066, 4.132, 18.131], [7.114, 6.496, 23.288], [1.392, 7.255, 14.892], [3.612, 5.121, 21.821], [5.363, 7.784, 22.92], [1.37, 5.871, 17.363], [7.148, 2.63, 19.58], [6.103, 2.253, 17.375], [7.073, 5.306, 19.686], [0.116, -0.129, 21.82], [1.586, 8.391, 18.334], [2.946, 5.242, 15.292], [0.11, 3.687, 23.345], [5.362, 9.251, 21.532], [2.015, 1.697, 19.204], [5.491, 1.279, 19.149], [5.206, 6.481, 19.083], [0.126, 9.676, 17.82], [7.083, 3.989, 18.017], [3.682, 7.848, 19.627], [0.114, 6.497, 23.288], [3.614, 1.247, 23.294], [1.863, 4.0, 21.53], [3.605, 9.18, 18.053], [7.551, 9.03, 14.359], [8.865, 9.255, 21.528], [1.865, 1.274, 21.34], [8.866, 6.526, 21.333], [8.863, 2.534, 22.914], [0.114, 8.938, 23.345], [8.859, 1.516, 19.273], [7.11, 3.685, 23.341], [5.36, 1.272, 21.334], [7.114, 1.245, 23.284], [8.617, 6.702, 19.27], [2.035, 6.652, 19.275], [5.363, 6.523, 21.336], [8.965, 2.913, 17.693], [5.361, 2.535, 22.915], [8.862, 4.004, 21.526], [8.868, 1.275, 21.332], [0.112, 5.12, 21.819], [1.865, 6.522, 21.336], [7.113, -0.131, 21.819], [0.119, 0.178, 19.586], [3.613, 3.688, 23.347], [4.578, 6.33, 12.79], [7.112, 5.12, 21.819], [3.613, -0.13, 21.825], [1.711, 3.165, 17.681], [0.507, 9.638, 15.742], [7.218, 4.896, 11.579], [3.502, 5.326, 19.634], [3.541, 0.128, 19.687], [1.866, 9.249, 21.528], [8.864, 7.787, 22.916], [5.407, 10.152, 17.91], [3.613, 6.496, 23.291], [0.113, 1.246, 23.291], [5.36, 4.002, 21.525], [7.015, 7.181, 13.695], [7.113, 8.936, 23.344], [7.278, 0.078, 19.678], [9.314, 8.289, 18.32], [8.759, 5.466, 17.675], [0.121, 5.599, 19.64], [4.619, 7.472, 17.405], [9.485, 2.178, 14.892], [0.238, 4.859, 15.324], [0.125, 2.762, 19.602], [2.341, 0.289, 15.605], [3.918, 3.286, 16.633], [6.89, 7.732, 19.101], [7.332, 3.942, 15.85], [5.409, 5.001, 17.623], [1.973, 0.42, 17.584], [3.109, 4.945, 11.802], [3.443, 2.775, 12.051], [3.856, 2.488, 18.886], [4.472, 7.352, 15.048], [7.283, 9.304, 17.918], [8.284, 5.896, 15.315], [7.951, 1.963, 16.03], [6.3, 6.665, 11.908], [8.812, 0.331, 17.496], [6.907, 0.512, 15.065]]}, "run_times": ["melt and quench of 2 cells with the learned potential PET-MAD, 64 runs (164 atoms): 2,180 to 5,998 s each on 4 vCPUs (AMD EPYC, Intel Xeon).", "r²SCAN relaxation, 128 runs (164 atoms): 141 to 934 s each on 16 vCPUs (AMD EPYC, Intel Xeon).", "HSE06 single point, 4 runs (164 atoms): 595 to 769 s each on 16 vCPUs (AMD EPYC, Intel Xeon)."]}